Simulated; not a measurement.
{"formula": "Sr2Ir3CuSn4", "space_group": "P-4m2", "property": "electric field gradients and quadrupole couplings", "method": {"name": "r²SCAN", "program": "dft", "known_error": "These runs use's own PAW data, which differ from the ground state's."}, "notes": ["The gradients are for atoms at rest. Vzz is the tensor's principal value of largest size. A coupling is the size of eQVzz/h, for the isotope's tabulated quadrupole moment Q (Stone, IAEA, INDC(NDS)-0833, 2021). A site's number counts its element's sites in the structure's order.", "Spin–orbit coupling is left out, which can move the gradients at and beside Ir and Sn. In our tests it moved some heavy elements' by next to nothing, and Bi's in Bi₂Se₃ by over half."], "caution": "Some of these results are doubtful; see the notes after them.", "structure": {"cell": {"a": 4.587, "c": 10.653}, "sites": [["Sr", "2g", 0, 0.5, 0.2452], ["Ir", "1a", 0, 0, 0], ["Ir", "2g", 0, 0.5, 0.6292], ["Cu", "1b", 0.5, 0.5, 0], ["Sn", "1c", 0.5, 0.5, 0.5], ["Sn", "1d", 0, 0, 0.5], ["Sn", "2g", 0, 0.5, 0.8763]], "relaxed_in": "r²SCAN", "starting_structure": "a calculated one from the Alexandria database"}, "values": {"sites": {"Sr": {"Vzz_1e21_V_per_m2": 2.74, "asymmetry": 0.63, "isotope": "87Sr", "quadrupole_coupling_size_MHz": 20.2, "highest_NQR_line_MHz": 3.26}, "Ir1": {"Vzz_1e21_V_per_m2": 4.99, "asymmetry": 0.0, "Vzz_axis": "along c", "isotope": "191Ir", "quadrupole_coupling_size_MHz": 98.6, "highest_NQR_line_MHz": 49.3}, "Ir2": {"Vzz_1e21_V_per_m2": -5.52, "asymmetry": 0.15, "Vzz_axis": "along c (towards a neighbouring Sn)", "isotope": "191Ir", "quadrupole_coupling_size_MHz": 109, "highest_NQR_line_MHz": 54.6}, "Cu": {"Vzz_1e21_V_per_m2": 2.96, "asymmetry": 0.0, "isotope": "63Cu", "quadrupole_coupling_size_MHz": 15.7, "highest_NQR_line_MHz": 7.87}, "Sn1": {"Vzz_1e21_V_per_m2": -6.03, "asymmetry": 0.0}, "Sn2": {"Vzz_1e21_V_per_m2": -7.48, "asymmetry": 0.0}, "Sn3": {"Vzz_1e21_V_per_m2": 8.81, "asymmetry": 0.19}}}, "ground_state": {"method": "r²SCAN", "program": "dft", "energy_above_hull_meV_per_atom": 45, "magnetic_order": "none"}, "notes_on_the_results": {"notes": ["By Löwdin's projections in the DFT code, Ir1's d orbitals hold 8.28 electrons, and dxy + dx²−y² − (dxz + dyz)/2 − dz² is −0.16, with z along the axis of Vzz; Ir2's d orbitals hold 8.27 electrons, and dxy + dx²−y² − (dxz + dyz)/2 − dz² is 0.00, with z along the axis of Vzz. These counts move charge from anions to cations, so they compare only between sites with like neighbours, and to about 0.03 electron. A positive imbalance makes Vzz more positive, but uneven p orbitals, which aren't counted, often outweigh it.", "The gradient at Ir1 and Ir2 is less sure than the known error says.", "At Sr, Cu, Sn1, Sn2 and Sn3, a coarser mesh of k-points may change the gradient by up to a quarter, or by 0.04 × 10²¹ V/m² where it is small."]}, "run_times": {"this_property": ["r²SCAN single point with electric field gradients (10 atoms, 1,800 k-points): 5.1 min on 4 vCPUs (Intel Xeon).", "r²SCAN single point with electric field gradients on a coarser k-mesh as a check (10 atoms, 784 k-points): 72 s on 4 vCPUs (Intel Xeon).", "r²SCAN single point (10 atoms, 384 k-points): 45 s on 4 vCPUs (AMD EPYC).", "Together these used 28 vCPU-minutes."]}}